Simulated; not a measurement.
{"property": "binding energies and charge levels of a defect pair", "host": "cubic BN", "formula": "BN", "space_group": "F-43m", "defect": "Be on a site of B next to Be on a site of B", "symbol": "Be_B–Be_B", "method": "The defects' values and the gaps are calculated by DFT, and not measured. The main ones are the hybrid HSE06's, with PBE0's and r²SCAN's beside them where those were obtained. The program is the DFT code, a plane-wave PAW code, at 420 eV, with one mean-value k-point in each supercell. In every functional the cell is held at r²SCAN's lattice, and the host's sites and the distances between them are r²SCAN's. At each charge r²SCAN relaxed many starts in the small cell (sites, bonds made or broken, spins and random moves), and the best of those in the main cell. HSE06 then relaxed the best few at the charges that might be stable, with further starts where a carrier might settle on one atom. PBE0, whose gap is wider, relaxed HSE06's lowest states again. Charged cells have Kumagai and Oba's correction (Phys. Rev. B 89, 195205), by our own code, with the static permittivity. Band edges are the perfect crystal's in the same functional, a hybrid's from a coarse mesh plus r²SCAN's change to a fine one, and they aren't shifted to the measured gap. As a check of the size, r²SCAN's lowest structures were relaxed again in the large cell. There is no spin–orbit coupling, dispersion term or vibrational energy. Each run's spin is collinear and fixed. Open shells with no net spin were tried only on dangling bonds in a covalent crystal, or where some moments had turned over by themselves. Holes on separate anions were mostly tried only with parallel spins, so their net spin is undecided.", "known_error": "Against 60 measured levels of pairs, most of them in Si and none a deep one in an oxide, this method's HSE06 missed by 0.09 eV on average and by at most 0.42, so close levels or spins may be in the wrong order, and 14 of the 60 came out metastable or at or beyond a band's edge. Against 18 measured binding energies HSE06 missed by 0.21 eV on average and by at most 0.74, nearly always binding too strongly. Other functionals' values weren't checked against measurements. Levels in wide-gap oxides and nitrides are probably less sure, since they move with the share of exact exchange. The large cell moved about 95% of r²SCAN's levels and bindings by 0.09 eV or less, though it tends to move a layered host's further. Searching 61 defects again, with three times the random moves, found a lower state in HSE06 for 5 of them, by 0.2 to 0.5 eV, and at 7 of 183 stable charges.", "definitions": "The two parts are nearest neighbours of their kinds of site, and an interstitial lies beside its partner or on an atom beside it. A binding energy is the separate parts' energy less the pair's, so it's positive where they attract. At a fixed charge the parts share it in the cheapest way that their counted states allow, which may leave a hole (h⁺) or an electron (e⁻) to the crystal. At a given Fermi level each has its own stable charge, and electrons come and go at that level. A neutral defect is the lowest of its neutral state and its charged ones with their carriers given to the crystal, at the band's edge or self-trapped. Each charge has the lowest sites, shape and spin that were found for it, so a level may join states on unlike sites. Levels are thermodynamic. Stable charges, structures and unlabelled values are HSE06's. A level at or just beyond an edge is of a localised state, and may lie inside the real gap, above all where HSE06's is too narrow. Another functional's values are for the same charges, from its own valence band, and may lie outside its own gap. They're left out where no such state was obtained in it, or its lowest isn't counted. A state isn't counted if a carrier has over 30% of its weight spread on the far half of the atoms, so shallow, hydrogen-like levels are missing, and such a donor or acceptor shows as charged across the gap. Nor is one in which the host breaks down at an extreme charge, by joining its anions with more holes than the parts bring or by further atoms leaving their sites, though most that have a milder charge's shape do count, as do most pairs with v_O at +2. Such states weren't searched in full. A state's energy is its cell's less the perfect cell's, with its electrons exchanged at the valence band's top and no reservoir for its atoms. Its nearest atoms are in Å from its middle. An atom's moment is the spin in its share of the cell, which can be a neighbour's dangling bond's. A small v is a vacancy.", "notes_with_values_in_HSE06_unless_they_name_another_method": ["Some of these results are doubtful; see the notes after them."], "band_gap_eV": {"HSE06": 5.79, "PBE0": 6.56, "r2SCAN": 5.0}, "binding_energies": {"at_fixed_charge": [{"reaction": "Be_B(-1) + Be_B(-1) + 2 h⁺ → Be_B–Be_B(0)", "binding_eV": {"HSE06": 0.81}}, {"reaction": "Be_B(-1) + Be_B(-1) + h⁺ → Be_B–Be_B(-1)", "binding_eV": {"HSE06": 0.56}}, {"reaction": "Be_B(-1) + Be_B(-1) → Be_B–Be_B(-2)", "binding_eV": {"HSE06": -0.8, "PBE0": -0.8, "r2SCAN": -0.78, "r2SCAN_in_the_large_cell": -0.79}}], "by_fermi_level_in_HSE06": [{"fermi_level": "the valence band's top", "reaction": "Be_B(-1) + Be_B(-1) → Be_B–Be_B(0) + 2 e⁻", "binding_eV": {"HSE06": 0.81}}, {"fermi_level": "mid-gap", "reaction": "Be_B(-1) + Be_B(-1) → Be_B–Be_B(-2)", "binding_eV": {"HSE06": -0.8}}, {"fermi_level": "the conduction band's bottom", "reaction": "Be_B(-1) + Be_B(-1) → Be_B–Be_B(-2)", "binding_eV": {"HSE06": -0.8}}], "between_neutral_defects_in_HSE06": {"binding_eV": {"HSE06": 0.81}, "with_their_carriers_in_the_crystal": ["Be_B(-1)"]}, "further_apart_in_r2SCAN": {"charge": -2, "about": "Some pairings beyond nearest neighbours, on the nearest pair's kinds of site, each relaxed once at its spin, with no search. A negative energy means that it's bound more strongly.", "pairings": [{"sites_apart_Å": 3.61, "energy_above_the_nearest_pair_eV": {"r2SCAN": -0.25}}]}}, "stable_charges_in_HSE06": [0, -1, -2], "charge_transition_levels": [{"transition": "(0/-1)", "above_valence_band_eV": {"HSE06": 0.25, "PBE0": 0.54, "r2SCAN": 0.25, "r2SCAN_in_the_large_cell": 0.22}, "below_conduction_band_in_HSE06_eV": 5.54}, {"transition": "(-1/-2)", "above_valence_band_eV": {"HSE06": 1.36, "PBE0": 1.71, "r2SCAN": 1.02, "r2SCAN_in_the_large_cell": 0.99}, "below_conduction_band_in_HSE06_eV": 4.44}], "parts_alone": {"Be_B": {"stable_charges_in_HSE06": [-1], "charge_transition_levels": []}}, "states": [{"method": "HSE06", "charge": 0, "stable_for_fermi_levels_eV": [0.0, 0.25], "net_spin_μB": 0, "structure": "One Be lies on a 4-fold site of B, with 4 N at 1.62 to 1.74 Å. One Be lies on a 4-fold site of B, with 4 N at 1.62 to 1.71 Å. Those two atoms are 2.49 Å apart.", "energy_eV": {"HSE06": 132.283}, "of_which_Kumagai_Oba_correction_eV": 0, "nearest_atoms": ["Be -0.88 0.88 0.00", "Be 0.88 -0.88 0.00", "N 0.05 1.86 0.88", "N 1.84 0.07 0.88", "N -0.07 -1.85 0.88", "N -1.86 -0.05 0.88", "N -0.02 0.02 -1.14", "N 1.83 -1.83 -1.05", "N -1.85 1.85 -1.05"], "next_state_found": {"method": "HSE06", "higher_by_eV": {"HSE06": 0.07}, "net_spin_μB": 0, "structure": "One Be lies on a 4-fold site of B, with 4 N at 1.62 to 1.78 Å. One Be lies on a 4-fold site of B, with 4 N at 1.61 to 1.76 Å. Those two atoms are 2.54 Å apart."}}, {"method": "HSE06", "charge": -1, "stable_for_fermi_levels_eV": [0.25, 1.36], "net_spin_μB": 1, "structure": "One Be lies on a 4-fold site of B, with 4 N at 1.62 to 1.70 Å. One Be lies on a 4-fold site of B, with 4 N at 1.62 to 1.70 Å. Those two atoms are 2.53 Å apart. Its largest moments, in μB, are 0.44 on N, 0.11 on N and 0.11 on N.", "energy_eV": {"HSE06": 132.534}, "of_which_Kumagai_Oba_correction_eV": 0.283, "nearest_atoms": ["Be -0.90 0.90 0.00", "Be 0.90 -0.90 0.00", "N 0.06 1.85 0.90", "N 1.85 0.06 0.90", "N -1.86 -0.06 0.90", "N -0.06 -1.85 0.90", "N 1.84 -1.84 -1.03", "N -1.84 1.84 -1.03", "N 0.00 0.00 -1.13"], "next_state_found": {"method": "HSE06", "higher_by_eV": {"HSE06": 0.04}, "net_spin_μB": 1, "structure": "One Be lies on a 4-fold site of B, with 4 N at 1.62 to 1.69 Å. One Be lies on a 4-fold site of B, with 4 N at 1.62 to 1.74 Å. Those two atoms are 2.55 Å apart. Its largest moments, in μB, are 0.47 on N and 0.12 on N."}}, {"method": "HSE06", "charge": -2, "stable_for_fermi_levels_eV": [1.36, 5.79], "net_spin_μB": 0, "structure": "One Be lies on a 4-fold site of B, with 4 N at 1.62 to 1.66 Å. One Be lies on a 4-fold site of B, with 4 N at 1.62 to 1.66 Å. Those two atoms are 2.53 Å apart.", "energy_eV": {"HSE06": 133.893}, "of_which_Kumagai_Oba_correction_eV": 1.057, "nearest_atoms": ["Be 0.90 0.00 -0.90", "Be -0.90 0.00 0.90", "N 0.00 -1.00 0.00", "N -0.06 0.97 -1.86", "N -1.86 0.97 -0.05", "N 1.86 0.97 0.06", "N 0.05 0.97 1.86", "N 1.86 -0.94 -1.86", "N -1.86 -0.94 1.86"]}], "search": {"charges_tried": [-4, -3, -2, -1, 0, 1, 2], "r2SCAN_relaxations_in_the_small_cell": 261, "r2SCAN_relaxations_in_the_main_cell": 18, "HSE06_relaxations": 21}, "host_crystal": {"lattice": "relaxed in r²SCAN", "primitive_cell_Å": ["1.8048 -1.8048 0.0000", "-1.8048 0.0000 -1.8048", "1.8048 1.8048 0.0000"], "atoms_Å": ["B 0.0000 0.0000 0.0000", "N 0.9024 -0.9024 -0.9024"], "static_permittivity_in_r2SCAN_xx_yy_zz": [6.9, 6.9, 6.9], "supercells": {"small": {"atoms": 96, "nearest_image_Å": 8.8}, "main": {"atoms": 216, "nearest_image_Å": 10.8, "matrix": [[-3, 0, 3], [-3, 0, -3], [-3, -6, -3]], "k_point": [0.23, -0.23, -0.25]}, "large": {"atoms": 512, "nearest_image_Å": 14.4}}}, "notes_on_the_results": {"notes_with_values_in_HSE06_unless_they_name_another_method": ["Be_B–Be_B(0) has another spin within 0.1 eV, so its spin is undecided.", "Be_B–Be_B(0) has a state whose carrier is too diffuse for this cell (37% of it is on the far half of the atoms), which isn't counted. As the cell gives it, it would be stable by up to 0.06 eV, so a level near that band may be missing.", "Be_B(+1) has a state whose carrier is too diffuse for this cell (37% of it is on the far half of the atoms), which isn't counted. As the cell gives it, it would be stable by up to 0.19 eV, so a level near that band may be missing.", "Be_B(0) has a state whose carrier is too diffuse for this cell (32% of it is on the far half of the atoms), which isn't counted. As the cell gives it, it would be stable by up to 0.30 eV, so a level near that band may be missing."]}, "run_times": ["search of many r²SCAN relaxations, four at a time, in the small cell, 9 runs (96 atoms): 263 to 535 s each on 16 vCPUs (AMD EPYC).", "r²SCAN relaxation, in the main cell, 20 runs: 24 to 115 s each on 8 vCPUs (AMD EPYC, Intel Xeon).", "HSE06 band edges, in the primitive cell (2 atoms): 5 s on 32 vCPUs (AMD EPYC).", "r²SCAN band edges, in the primitive cell, 2 runs (2 atoms): 6 to 28 s each on 32 vCPUs (AMD EPYC).", "HSE06 relaxation, in the main cell, 22 runs: 4 to 14 s each on one H100.", "r²SCAN relaxation, in the large cell, 4 runs: 4 to 8 s each on one H100.", "PBE0 relaxation, in the main cell, 4 runs: 4 to 8 s each on one H100.", "PBE0 band edges, in the primitive cell (2 atoms): 5 s on 32 vCPUs (AMD EPYC)."]}